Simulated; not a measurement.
{"formula": "Ba2GaNbO6", "space_group": "Fm-3m", "property": "point defect", "of": {"defect": "Dy on Ba's site"}, "method": {"name": "r²SCAN supercell at one k-point, searched from several starting structures in PBEsol, corrected for its size, and set against HSE06's band edges, with the 4f electrons of Dy held in the core, as many as Dy³⁺ has", "program": "VASP 6.6.1, with our DFT code for the band edges and the permittivity, and pydefect 0.10.1 for the correction", "known_error": "This sort of defect wasn't checked systematically, but donors' levels deeper than 0.1 eV were 0.4 eV from measured ones on average, and anion vacancies' 0.6 eV; any level at which the 4f shell of Dy gains or loses an electron is missing, and so is any charge that needs one; formation energies were 0.5 eV off for Schottky and Frenkel pairs, nearly all in halides, and a like calculation of neutral oxygen vacancies was 0.8 eV off."}, "notes": ["Charges from +1 to −1 were calculated, in a supercell of 60 atoms whose images lie 9.9 Å apart. There, at one mean-value k-point, away from Γ, VASP relaxed ten defect structures with PBEsol, and then, with r²SCAN, the best at each charge that the defect held. A relaxation stops, often at its first step in the second functional, once it is predicted to gain under 4 meV more in the first or 8 meV in the second, and that gain is counted. One that runs out of steps may have up to 50 meV left. The size correction (after Kumagai and Oba) uses a static permittivity of 33.", "Only the nearest neighbours are listed, so longer bonds may be left out. In such a compound of Nb, HSE06's gap may be too wide as well as too narrow, and the levels' depths err with it. The edges' error also passes into the formation energies of charged states, and of those with a shallow or localised carrier.", "The remaining notes are on the crystal's structure and ground state.", "In a wide-gap oxide of Ti, V, Nb, Ta, Mo or W, the gap in r²SCAN is typically 0 to 15% below the measured edge of absorption, by our tests."], "caution": "Some of these results are doubtful; see the notes after them.", "structure": {"cell": {"a": 8.064}, "sites": [["Ba", "8c", 0.25, 0.25, 0.25], ["Ga", "4a", 0, 0, 0], ["Nb", "4b", 0.5, 0.5, 0.5], ["O", "24e", 0.2516, 0, 0]], "relaxed_in": "r²SCAN", "starting_structure": "a calculated one from the Alexandria database"}, "values": {"host_band_gap_eV": 4.81, "stable_charges": [1, 0], "further_charges_may_be_stable": true, "transition_levels": [{"charges": "+1/0", "above_valence_band_eV": 4.02, "below_conduction_band_eV": 0.79, "kind": "electron localised at the defect"}], "formation_energy_with_fermi_level_at_valence_band_top_eV": {"+1": -1.69, "0": 2.33}, "formation_energy_with_fermi_level_in_mid_gap_eV": 0.72, "growth_for_these_energies": {"favours_the_defect": "most", "chemical_potentials_from_elements_at_0_K_eV": {"Dy": -4.63, "Ba": -2.69}, "in_equilibrium_with": ["elemental Ga", "solid Ba₅Nb₄O₁₅ from the Materials Project", "solid BaGa₂O₄ (structure by analogy)", "solid Ba₂DyNbO₆ (structure by analogy)"]}, "unpaired_electrons_outside_4f_shells": {"+1": 0, "0": 1}, "capture_of_a_carrier": {"charge_before": 0, "captures": "hole", "zero_phonon_line_eV": 4.02, "relaxation_energy_eV": 0.94, "mean_phonon_energy_meV": 75, "huang_rhys_factor": null, "classical_barrier_to_nonradiative_capture_eV": 2.53, "emission_peak_if_radiative_eV": 3.08, "emission_width_at_300_K_eV": 0.66}}, "ground_state": {"method": "r²SCAN", "program": "our DFT code", "energy_above_hull_meV_per_atom": 0, "magnetic_order": "none"}, "notes_on_the_results": {"notes": ["Aligned by the mean electrostatic potential, HSE06's valence-band top lies 0.77 eV below r²SCAN's, and its conduction-band bottom 0.34 eV above r²SCAN's, whose gap is 3.70 eV with the supercell's settings. Unless it is said below, a deep level stays put while those edges move, so its depth changes by that edge's shift.", "At the level (+1/0) the electron is localised on a single Nb (one with 6 O neighbours). Its energy is taken from the orbital that it fills, in the distorted cell with that orbital empty, since r²SCAN would spread it out, and moves with the conduction-band bottom from r²SCAN to HSE06. It isn't known whether the defect can turn negative, since no starting structure put a second electron into the first one's distortion.", "At a charge of +1, it has 8 O at 2.36 to 2.79 Å, where Ba had 12 O at 2.85 Å (of which 4 O are now 3.22 Å away), and lies 0.5 Å off the site. At a charge of 0 the defect has the localised electron. 74% of its orbital is on one Nb. The Nb's 6 bonds to O, of 1.98 to 2.06 Å, change by between −0.03 and +0.10 Å. Farther out, one Dy at 3.28 Å moves most, by 0.73 Å.", "At a charge of 0 the defect can capture a hole from the valence-band top, which frees 4.02 eV. The atoms then move, by 9.5 amu^½ Å in mass-weighted distance, and give 0.94 eV to phonons, so the emission peaks at 3.08 eV. Of that relaxation, 0.41 eV is the correction for the cell's size, mostly for the ions' polarisation beyond it. The motion and its forces are only those within the cell. By the forces that set off that motion, the phonons' mean energy is 75 meV, and so the Huang–Rhys factor is 12. That makes the band 0.63 eV wide at half its height in the cold, and 0.66 eV at 300 K. The two states' parabolas cross 2.5 eV up, which is the classical barrier to capture without light. Any error in HSE06's gap passes into these energies. Stiff modes rule the phonons' mean energy, and far softer ones the atoms' motion, so that Huang–Rhys factor can't be trusted. This isn't the light of a transition within Dy's own d or f shells, which wasn't calculated. The hole is taken from its band's edge, though by this method it first traps itself in this crystal, by 0.32 eV, which would lower the zero-phonon line by as much. In our tests in GaN, this method's emission peaks were 0.15 to 0.9 eV too low.", "The 4f electrons of Dy are held in the core, so any band edge, level or trapping that they would bring is left out. At a charge of −1 the extra electrons spread widely from each of the search's usual starting structures that settled in PBEsol, whose conduction band lies too low. A DX centre isn't ruled out.", "By this method an electron also traps itself in the perfect crystal, by 0.55 eV, so no more than the rest of its depth binds it to the defect.", "O₂ is taken as no richer than at 1000 K and 1 bar, and all else is at 0 K. With the Fermi level less than 1.69 eV above the valence-band top its energy is below zero, so it would form until it had pushed the Fermi level back."]}, "run_times": {"this_property": ["Our DFT code, r²SCAN single point (10 atoms, 4×4×4 k-mesh): 5 s on 4 vCPUs (Intel Xeon).", "Our DFT code, HSE06 single point with band energies (10 atoms, 4×4×4 k-mesh, bands at 1 k-point): 11 s on 16 vCPUs (AMD EPYC).", "Our DFT code, r²SCAN single point with band energies (10 atoms, 5×5×5 k-mesh, bands at 4 k-points): 5 s on 4 vCPUs (Intel Xeon).", "Our DFT code, r²SCAN DFPT Γ-point phonons, permittivity and Born charges with their ground state (10 atoms, 4×4×4 k-mesh, further k-points of its own for the field's response): 54 s on 4 vCPUs (Intel Xeon).", "pydefect, finite-size charge corrections, 17 runs: 2 to 3 s each on 4 vCPUs, summing to 38 s.", "Its runs, timed or not, include those on the perfect crystal, and any on an element, but not those behind its hull of competing phases."]}}